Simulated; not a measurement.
{"formula": "Rb2K2ZnAs2", "space_group": "R-3m", "property": "effective masses", "method": {"name": "r²SCAN+rVV10 without spin–orbit coupling or phonons, as the bare bands' conductivity masses, averaged over each edge's carriers at 300 K", "program": "The DFT code and BoltzTraP2 26.3.1", "known_error": "We have no test on bands as narrow as its holes', whose masses depend strongly on the functional, and whose real carriers often hop as small polarons, while in our tests the electrons' masses of 12 semiconductors were 8% off HSE06's."}, "notes": ["A carrier's mass is the harmonic mean over directions.", "The distance to the next band is the least at one k-point, among the states within 0.1 eV of the edge.", "Coordinates of k are in the reciprocal axes of the conventional cell."], "caution": "The crystal's structure or ground state is in some doubt; see the notes after the results.", "values": {"electron_mass_mₑ": 0.27, "electron_masses_by_direction_mₑ": {"in the ab plane": 0.28, "along c": 0.24}, "electron_density_of_states_mass_mₑ": 0.26, "effective_density_of_conduction_states_at_300_K_per_cm3": 3.4e+18, "conduction_bottom_at": "Γ", "distance_to_the_next_conduction_band_eV": 1.77, "hole_mass_mₑ": 3.0, "hole_masses_by_direction_mₑ": {"in the ab plane": 2.4, "along c": 7.4}, "hole_density_of_states_mass_mₑ": 6.4, "effective_density_of_valence_states_at_300_K_per_cm3": 4e+20, "valence_top_at": "zone-boundary point k = (0, 0.5, 1)", "distance_to_the_next_valence_band_eV": 0.18}, "structure": {"cell": {"a": 5.863, "c": 26.546}, "sites": [["Rb", "6c", 0, 0, 0.381], ["K", "6c", 0, 0, 0.2087], ["Zn", "3a", 0, 0, 0], ["As", "6c", 0, 0, 0.086]], "relaxed_in": "r²SCAN+rVV10", "starting_structure": "a calculated one, made by putting other elements into a structure from the Materials Project or the Crystallography Open Database and relaxing it with the learned potential PET-OMat"}, "ground_state": {"method": "r²SCAN+rVV10", "program": "dft", "energy_above_hull_meV_per_atom": 6, "magnetic_order": "none"}, "notes_on_the_results": {"notes": ["The remaining notes are on the crystal's structure and ground state.", "At its size, the gap in r²SCAN+rVV10 is typically 20 to 40% too narrow, by our tests, and can be under half the real one."]}, "run_times": {"this_property": ["r²SCAN+rVV10 single point with band energies, 2 runs (7 atoms, 32 k-points): 14 s (bands at 55 k-points) and 16 s (bands at 28 k-points) on 4 vCPUs (Intel Xeon).", "r²SCAN+rVV10 single point with band energies, 4 runs (7 atoms, 32 k-points): from 11 s (bands at 118 k-points) to 13 s (bands at 178 k-points) on 16 vCPUs (Intel Xeon), summing to 47 s.", "BoltzTraP2, band interpolation and Boltzmann transport (7 atoms, 3 bands, 339 irreducible k-points): 8 s on 4 vCPUs (Intel Xeon).", "Together these used 15 vCPU-minutes."]}}